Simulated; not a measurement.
{"material": "amorphous SiO₂/largely crystalline HfO₂ with an oxide layer of 75% B and 25% Sn", "family": "dipole layers between amorphous silica and largely crystalline hafnia", "design": {"dopant": "Sn", "codopant": "B", "share": 75}, "added_cations_1e14_per_cm2": {"B": 5.44, "Sn": 1.81}, "method": "Learned potentials made this structure. NEP89 quenched the two films, and PET-MAD relaxed them, and then, with every mass set to 25 u, melted the middle of the stack at 5000 K, held it at 3200 K for 4.5 ps, cooled it to 1400 K in 9 ps and then to 100 K, and relaxed it. r²SCAN at 500 eV (PAW, Γ point, dipole correction) then relaxed it for up to 12 steps, towards 0.12 eV/Å. Atoms tagged 0 stayed where the potentials put them, and those tagged 2 moved as one body. The undoped stacks' and crystalline oxides' values were calculated beforehand in the DFT code, with the same PAW files. A threshold shift is the vacuum step of a blank, which is the same stack with a layer of HfO₂, less this stack's.", "check_against_measurements": "This method missed its check: for six elements, differences between mean shifts were 0.32 V off, where 0.25 was allowed and predicting no change gives 0.44. That supports a large change's direction, and not its size. The other quantities are unchecked. No measured shift was compared for B. No measured shift was compared for Sn.", "limits": "There is no silicon channel, gate metal or fixed charge, and the layer was put at the interface by hand. The potentials have no explicit long-range electrostatics. PET-MAD's energies favour large dipoles more than r²SCAN's do, so it probably exaggerates differences between layers. The slab's free faces can set its gap. The melt's height is fixed by an assumed volume for each oxide, which the added thickness mostly repeats.", "note": "This is one small glass. Its step scatters from glass to glass by 0.6 to 1.2 V, depending on the layer, so only the mean of many is a prediction. A state's shares are as the DFT code divides it among the atoms, and another division would give other shares.", "zero_of_the_shifts": "The blank only adds HfO₂ to HfO₂, which should shift nothing, yet its vacuum step lies 0.26 ± 0.05 V from that of the stack with no layer, for an unknown cause. So the zero of these shifts is unsure by about that much, and those from the blank were mostly more negative than the measured ones. This layer's mean shift is negative from the blank and positive from the stack with no layer, so the calculation doesn't show which way it moves a threshold.", "threshold_shift_of_all_cells_V": {"mean": -0.013, "standard_error": 0.08, "cells": 111, "mean_from_the_stack_with_no_layer": 0.24}, "r2SCAN": {"vacuum_step_hafnia_less_silica_eV": -0.963, "slab_gap_eV": 3.213, "highest_filled_state_shares": {"Si": 0.0, "O": 0.94, "Hf": 0.03, "B": 0.02, "Sn": 0.0}, "lowest_empty_state_shares": {"Si": 0.04, "O": 0.53, "Hf": 0.02, "B": 0.04, "Sn": 0.38}, "threshold_shift_V": -1.129, "largest_force_left_eV_per_angstrom": 0.073, "dopants": {"B": {"effective_coordination_number": 2.96, "oxygen_bond_angstrom": 1.371, "share_of_its_oxygens_on_Si": 0.25, "share_of_its_oxygens_on_Hf": 0.5}, "Sn": {"effective_coordination_number": 4.02, "oxygen_bond_angstrom": 1.957, "share_of_its_oxygens_on_Si": 0.5, "share_of_its_oxygens_on_Hf": 0.25}}, "Si_O_Si_bridges": 44, "oxygens_on_one_Si": 8, "O_O_bonds": 0}, "structure_from_the_learned_potentials": {"cell_angstrom": [10.5, 10.5, 29.0], "elements": "Si O Si Si Si O O O O Si O O Si O O O O O Si O O Si O O Si Si O Si O Si O O O O Si O O Si O Si O O O Si Si O Si Si Si O Si O O O Si O O O O O O O O Si O O O O O Si O O O Hf Hf Hf Hf Hf Hf O Hf O Hf O O O O O Hf Hf O O O O Hf O O O Hf O O O O O Hf O O O O Hf Hf Hf Hf O O O O O O O O Hf O Hf O O O Hf O O O O Hf O O O O Hf O Hf O O Hf O B Sn B O B O O O O B O O O O Sn O B B O O O", "tags": "111101100011101111100011001001100010010001111001001111000110010000110111121221211111212122211222211112121211212212112211112112211122112222221222111111111111111111111", "positions_angstrom": [[9.94, 8.374, 11.915], [10.321, 9.939, 11.605], [6.123, 8.266, 11.609], [2.247, 7.181, 9.49], [8.864, 7.868, 6.448], [10.429, 2.035, 11.928], [1.366, 5.97, 10.103], [5.533, 2.681, 6.786], [7.373, 4.471, 6.146], [2.384, 2.802, 9.001], [1.256, 9.392, 14.961], [9.228, 3.881, 10.402], [4.254, 4.985, 12.012], [10.433, 10.126, 8.676], [4.125, 10.006, 10.397], [8.928, 1.138, 9.941], [9.188, 7.892, 10.552], [3.44, 1.88, 9.802], [8.005, 7.46, 9.519], [9.747, 3.645, 5.497], [7.304, 3.575, 8.59], [9.928, 2.061, 5.877], [4.221, 2.484, 15.772], [9.12, 8.503, 13.312], [4.35, 5.27, 8.905], [6.373, 3.944, 7.296], [2.251, 8.3, 10.636], [0.784, 9.171, 7.664], [3.167, 4.187, 8.786], [1.331, 5.926, 11.734], [0.588, 4.546, 12.114], [6.188, 0.344, 5.767], [8.029, 0.079, 7.612], [1.421, 7.861, 8.35], [0.103, 3.396, 11.09], [2.064, 2.247, 7.538], [4.922, 0.519, 8.119], [6.541, 0.804, 12.08], [10.311, 8.581, 6.527], [8.949, 4.845, 6.278], [3.718, 6.763, 8.985], [5.293, 5.481, 13.208], [6.294, 9.718, 12.234], [8.505, 4.521, 9.136], [4.667, 0.841, 9.705], [1.906, 10.106, 6.981], [2.13, 1.106, 6.404], [9.484, 0.822, 11.442], [5.07, 1.144, 6.619], [5.334, 5.141, 7.637], [3.406, 9.037, 11.439], [6.791, 7.17, 12.596], [5.962, 1.28, 10.606], [7.806, 5.876, 9.642], [7.746, 10.481, 6.006], [3.649, 1.097, 5.821], [9.071, 6.394, 5.773], [4.868, 5.058, 10.49], [4.05, 3.484, 12.586], [9.815, 1.931, 7.506], [0.899, 1.515, 5.406], [2.715, 9.698, 12.712], [9.45, 4.824, 7.835], [9.256, 0.728, 8.445], [8.181, 7.773, 7.933], [7.981, 8.925, 5.567], [2.873, 5.832, 12.209], [8.136, 0.942, 12.293], [8.751, 1.072, 5.289], [2.674, 9.883, 14.318], [6.663, 8.175, 10.089], [1.086, 3.048, 9.871], [0.082, 8.475, 18.147], [7.036, 9.126, 23.282], [8.754, 7.505, 18.394], [8.786, 6.542, 22.183], [5.284, 1.29, 22.18], [3.492, 4.824, 19.602], [5.284, 6.539, 22.184], [8.681, 9.001, 19.732], [6.974, 4.88, 19.526], [1.881, 8.986, 19.785], [0.079, 10.028, 19.582], [6.995, 1.168, 18.102], [1.783, 10.42, 23.651], [1.913, 2.084, 16.332], [0.039, 5.133, 21.703], [1.69, 6.252, 19.868], [0.035, 9.128, 23.282], [1.784, 6.54, 22.187], [0.031, 10.382, 21.698], [1.791, 0.972, 20.024], [8.626, 3.712, 19.543], [3.533, 10.377, 21.696], [0.035, 3.876, 23.284], [7.036, 2.403, 21.892], [1.782, 2.726, 23.708], [5.416, 8.999, 19.77], [2.016, 7.542, 18.277], [6.151, 9.458, 15.562], [8.804, 6.265, 20.032], [8.786, 7.977, 23.71], [1.761, 3.733, 19.927], [5.284, 10.418, 23.653], [5.166, 2.299, 18.351], [0.036, 7.658, 21.892], [3.685, 6.224, 18.136], [6.476, 3.792, 17.6], [8.783, 10.419, 23.657], [3.584, 10.117, 19.574], [8.786, 1.29, 22.182], [3.535, 9.126, 23.281], [7.061, 10.296, 19.584], [1.784, 7.98, 23.711], [3.621, 0.938, 18.109], [1.35, 6.709, 16.498], [7.037, 10.376, 21.697], [3.534, 7.652, 21.895], [5.297, 1.038, 20.054], [7.006, 6.374, 18.116], [8.504, 9.761, 16.038], [1.81, 2.231, 18.334], [0.034, 2.41, 21.889], [8.966, 2.154, 18.184], [3.915, 9.0, 14.893], [7.036, 7.653, 21.893], [8.782, 5.168, 23.654], [5.279, 7.49, 18.452], [5.321, 3.717, 19.845], [8.789, 1.007, 20.038], [5.285, 2.726, 23.706], [3.531, 5.125, 21.701], [0.016, 4.753, 19.583], [5.308, 6.278, 20.079], [7.032, 5.127, 21.698], [3.534, 2.403, 21.893], [5.283, 5.168, 23.656], [3.533, 3.875, 23.284], [8.786, 2.727, 23.71], [1.782, 1.292, 22.179], [3.478, 3.451, 18.15], [5.285, 7.977, 23.707], [7.035, 3.874, 23.282], [1.784, 5.169, 23.663], [5.209, 8.628, 15.013], [9.917, 8.789, 15.06], [7.241, 9.363, 16.378], [0.129, 3.354, 18.11], [2.981, 1.837, 15.596], [3.653, 8.709, 17.965], [5.871, 1.497, 13.333], [7.043, 8.847, 17.671], [0.558, 7.236, 12.305], [0.062, 6.486, 16.716], [4.543, 7.926, 11.776], [8.358, 2.959, 16.455], [9.494, 7.122, 16.069], [0.018, 0.819, 18.066], [5.191, 3.1, 14.168], [6.61, 3.975, 15.187], [7.168, 3.577, 16.377], [5.898, 6.676, 13.517], [10.09, 5.889, 17.88], [2.947, 0.939, 14.548], [5.578, 7.339, 14.666]]}, "structure_after_r2SCAN": {"cell_angstrom": [10.5, 10.5, 29.0], "elements": "Si O Si Si Si O O O O Si O O Si O O O O O Si O O Si O O Si Si O Si O Si O O O O Si O O Si O Si O O O Si Si O Si Si Si O Si O O O Si O O O O O O O O Si O O O O O Si O O O Hf Hf Hf Hf Hf Hf O Hf O Hf O O O O O Hf Hf O O O O Hf O O O Hf O O O O O Hf O O O O Hf Hf Hf Hf O O O O O O O O Hf O Hf O O O Hf O O O O Hf O O O O Hf O Hf O O Hf O B Sn B O B O O O O B O O O O Sn O B B O O O", "tags": "111101100011101111100011001001100010010001111001001111000110010000110111121221211111212122211222211112121211212212112211112112211122112222221222111111111111111111111", "positions_angstrom": [[9.934, 8.344, 11.879], [10.319, 9.909, 11.579], [6.095, 8.233, 11.623], [2.235, 7.16, 9.482], [8.864, 7.868, 6.448], [10.403, 2.007, 11.924], [1.346, 5.946, 10.079], [5.533, 2.681, 6.786], [7.373, 4.471, 6.146], [2.384, 2.802, 9.001], [1.087, 9.453, 14.829], [9.225, 3.863, 10.39], [4.22, 4.942, 11.984], [10.433, 10.126, 8.676], [4.078, 9.969, 10.334], [8.914, 1.125, 9.94], [9.216, 7.866, 10.5], [3.444, 1.881, 9.799], [7.998, 7.45, 9.514], [9.747, 3.645, 5.497], [7.304, 3.575, 8.59], [9.928, 2.061, 5.877], [4.218, 2.424, 15.759], [9.053, 8.453, 13.23], [4.35, 5.27, 8.905], [6.373, 3.944, 7.296], [2.217, 8.262, 10.64], [0.784, 9.171, 7.664], [3.167, 4.187, 8.786], [1.309, 5.896, 11.712], [0.575, 4.518, 12.103], [6.188, 0.344, 5.767], [8.029, 0.079, 7.612], [1.421, 7.861, 8.35], [0.089, 3.364, 11.088], [2.064, 2.247, 7.538], [4.922, 0.519, 8.119], [6.526, 0.755, 12.086], [10.311, 8.581, 6.527], [8.949, 4.845, 6.278], [3.718, 6.763, 8.985], [5.233, 5.426, 13.193], [6.236, 9.68, 12.268], [8.504, 4.518, 9.135], [4.648, 0.819, 9.702], [1.906, 10.106, 6.981], [2.13, 1.106, 6.404], [9.472, 0.786, 11.438], [5.07, 1.144, 6.619], [5.334, 5.141, 7.637], [3.378, 9.023, 11.408], [6.738, 7.107, 12.59], [5.944, 1.224, 10.612], [7.792, 5.867, 9.641], [7.746, 10.481, 6.006], [3.649, 1.097, 5.821], [9.071, 6.394, 5.773], [4.871, 5.035, 10.48], [3.992, 3.434, 12.541], [9.815, 1.931, 7.506], [0.899, 1.515, 5.406], [2.676, 9.728, 12.65], [9.45, 4.824, 7.835], [9.256, 0.728, 8.445], [8.181, 7.773, 7.933], [7.981, 8.925, 5.567], [2.853, 5.799, 12.171], [8.123, 0.86, 12.287], [8.751, 1.072, 5.289], [2.576, 9.796, 14.262], [6.674, 8.172, 10.113], [1.082, 3.02, 9.874], [-0.084, 8.478, 17.945], [6.886, 9.066, 23.114], [8.6, 7.456, 18.244], [8.636, 6.482, 22.015], [5.134, 1.23, 22.013], [3.348, 4.786, 19.44], [5.134, 6.479, 22.016], [8.533, 8.942, 19.584], [6.829, 4.825, 19.373], [1.716, 8.931, 19.613], [-0.078, 9.989, 19.411], [6.857, 1.114, 17.925], [1.633, 10.36, 23.484], [1.844, 2.1, 16.169], [-0.111, 5.073, 21.536], [1.541, 6.206, 19.698], [-0.114, 9.068, 23.115], [1.634, 6.48, 22.02], [-0.118, 10.322, 21.531], [1.645, 0.919, 19.851], [8.487, 3.661, 19.396], [3.383, 10.317, 21.529], [-0.114, 3.816, 23.117], [6.886, 2.343, 21.725], [1.633, 2.666, 23.54], [5.269, 8.946, 19.589], [1.854, 7.501, 18.107], [5.857, 9.455, 15.534], [8.666, 6.208, 19.867], [8.636, 7.917, 23.542], [1.615, 3.684, 19.767], [5.134, 10.358, 23.485], [5.023, 2.256, 18.157], [-0.114, 7.598, 21.725], [3.524, 6.188, 17.965], [6.391, 3.74, 17.46], [8.633, 10.359, 23.489], [3.428, 10.071, 19.403], [8.636, 1.23, 22.014], [3.386, 9.066, 23.113], [6.911, 10.247, 19.42], [1.635, 7.92, 23.543], [3.468, 0.893, 17.936], [1.167, 6.736, 16.288], [6.887, 10.316, 21.529], [3.384, 7.592, 21.727], [5.146, 0.985, 19.871], [6.855, 6.334, 17.97], [8.252, 9.788, 15.758], [1.662, 2.204, 18.176], [-0.115, 2.35, 21.722], [8.824, 2.118, 18.033], [3.703, 8.738, 14.78], [6.886, 7.593, 21.726], [8.632, 5.108, 23.486], [5.125, 7.442, 18.28], [5.182, 3.666, 19.668], [8.646, 0.95, 19.864], [5.135, 2.666, 23.539], [3.381, 5.065, 21.533], [-0.13, 4.708, 19.422], [5.144, 6.228, 19.903], [6.883, 5.067, 21.531], [3.384, 2.343, 21.726], [5.133, 5.108, 23.489], [3.384, 3.815, 23.116], [8.637, 2.667, 23.542], [1.632, 1.232, 22.011], [3.335, 3.416, 18.006], [5.135, 7.917, 23.54], [6.885, 3.814, 23.114], [1.635, 5.109, 23.496], [5.031, 8.528, 14.962], [9.769, 8.79, 15.004], [7.042, 9.365, 16.23], [-0.017, 3.318, 17.945], [2.968, 1.764, 15.562], [3.485, 8.668, 17.808], [5.884, 1.5, 13.324], [6.942, 8.81, 17.511], [0.539, 7.202, 12.292], [-0.106, 6.473, 16.551], [4.509, 7.911, 11.756], [8.273, 2.93, 16.287], [9.29, 7.104, 15.946], [-0.131, 0.781, 17.891], [5.122, 3.073, 14.122], [6.532, 4.005, 15.07], [7.094, 3.561, 16.243], [5.852, 6.61, 13.514], [9.977, 5.863, 17.724], [3.034, 0.788, 14.598], [5.547, 7.273, 14.668]]}, "run_times": ["melt and quench of 2 cells with the learned potential PET-MAD, 64 runs (165 atoms): 3,891 to 7,274 s each on 4 vCPUs (AMD EPYC).", "r²SCAN relaxation, 127 runs (165 atoms): 132 to 909 s each on 16 vCPUs (AMD EPYC, Intel Xeon).", "HSE06 single point, 4 runs (165 atoms): 714 to 772 s each on 16 vCPUs (Intel Xeon)."]}